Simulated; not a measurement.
{"formula": "LiCu2BP2O8(OH)2", "space_group": "P2_12_12_1", "property": "effective masses", "method": {"name": "r²SCAN without spin–orbit coupling or phonons, as the bare bands' conductivity masses, averaged over each edge's carriers at 300 K", "program": "The DFT code and BoltzTraP2 26.3.1"}, "notes": ["A carrier's mass is the harmonic mean over directions.", "The distance to the next band is the least at one k-point, among the states within 0.1 eV of the edge.", "The moments are held in their order, which a real crystal may have lost at 300 K. Another order, even of nearly the same energy, can halve or double a heavy mass.", "Values are capped at 50 mₑ. A heavier mass is only rough, and the interpolation's noise can make it far too light.", "Coordinates of k are in the reciprocal axes of the conventional cell.", "The remaining notes are on the crystal's structure and ground state.", "r²SCAN can choose the wrong magnetic order, or give one to a crystal that really has none."], "caution": "Some of these results are doubtful; see the notes after them.", "values": {"electron_mass_mₑ": "over 50", "electron_masses_by_direction_mₑ": {"along b": 40, "along a": "over 50", "along c": "over 50"}, "electron_density_of_states_mass_mₑ": 19, "effective_density_of_conduction_states_at_300_K_per_cm3": 2.1e+21, "conduction_bottom_at": "zone-boundary point k = (0, 0.5, 0.5)", "distance_to_the_next_conduction_band_of_its_spin_eV": 0.0, "hole_mass_mₑ": 34, "hole_masses_by_direction_mₑ": {"along a": 15, "along b": 50, "along c": "over 50"}, "hole_density_of_states_mass_mₑ": 15, "effective_density_of_valence_states_at_300_K_per_cm3": 1.5e+21, "valence_top_at": "zone-boundary point k = (0.5, 0, 0.5)", "distance_to_the_next_valence_band_of_its_spin_eV": 0.0}, "structure": {"cell": {"a": 5.323, "b": 7.923, "c": 17.457}, "sites": [["Li", "4a", 0.2382, 0.1303, 0.4525], ["Cu", "4a", 0.0347, 0.8234, 0.1573], ["Cu", "4a", 0.0554, 0.163, 0.0181], ["H", "4a", 0.0501, 0.1343, 0.1785], ["H", "4a", 0.1114, 0.1633, 0.7594], ["B", "4a", 0.219, 0.4156, 0.7654], ["P", "4a", 0.0643, 0.4944, 0.908], ["P", "4a", 0.2436, 0.5395, 0.6196], ["O", "4a", 0.0107, 0.5196, 0.5685], ["O", "4a", 0.0246, 0.4327, 0.8239], ["O", "4a", 0.0273, 0.5404, 0.2932], ["O", "4a", 0.0691, 0.6052, 0.1074], ["O", "4a", 0.1306, 0.289, 0.1086], ["O", "4a", 0.1494, 0.5364, 0.7047], ["O", "4a", 0.1913, 0.3508, 0.9528], ["O", "4a", 0.1931, 0.0361, 0.5581], ["O", "4a", 0.2266, 0.2437, 0.7358], ["O", "4a", 0.2367, 0.6499, 0.9076]], "relaxed_in": "r²SCAN", "starting_structure": "a measured one from the Crystallography Open Database"}, "ground_state": {"method": "r²SCAN", "program": "dft", "energy_above_hull_meV_per_atom": 0, "magnetic_order": "antiferromagnetic"}, "notes_on_the_results": {"notes": ["Electrons, whose edge lies at the zone-boundary point k = (0, 0.5, 0.5): 40.2 mₑ along b, 88 along a and 1200 along c, with a harmonic mean of 81. Their density-of-states mass, with all bands and valleys, is 19.3 mₑ. Two bands of one spin meet at the edge, to within 5 meV.", "Holes, whose edge lies at the zone-boundary point k = (0.5, 0, 0.5): 14.9 mₑ along a, 49.6 along b and over 2200 along c, with a harmonic mean of 34.1. Their density-of-states mass, with all bands and valleys, is 15.1 mₑ. Two bands of one spin meet at the edge, to within 5 meV.", "The gap of these bands, 1.63 eV, is well under HSE06's, 4.09, but HSE06 can overstate the gaps of such compounds, so either may be the nearer.", "The remaining notes are on the crystal's structure and ground state.", "In rougher runs, whose k-points may differ, another magnetic order lies only 1.8 meV per Cu above the one that is given, and has a gap in r²SCAN that is about 0.3 eV narrower.", "Without a U, the gap in r²SCAN of a compound with moments on an open d shell can be several times too narrow."], "on_the_method": {"known_error": "We have no test on magnets or on bands as narrow as its electrons' and holes', whose masses depend strongly on the functional, and whose real carriers often hop as small polarons."}}, "run_times": {"this_property": ["r²SCAN single point with band energies, 7 runs (72 atoms, 64 k-points, spin-polarised): from 88 s (bands at 2 k-points) to 8.5 min (bands at 160 k-points) on 16 vCPUs (AMD EPYC), summing to 36 min.", "BoltzTraP2, band interpolation and Boltzmann transport (72 atoms, 24 bands, 55 irreducible k-points): 6 s on 4 vCPUs (AMD EPYC).", "Together these used 9.6 vCPU-hours."]}}